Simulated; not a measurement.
{"fragment": "SiHCl2", "formula": "SiHCl2", "face": "Ru(0001)", "about": "Part of a network of reactions for the thermal atomic layer deposition of Ru on itself. The slab was cut from the crystal at rev-vdW-DF2's lattice (a = 2.711, c = 4.276 Å), and is 6.4 Å thick, with its lowest 50% of atoms held. In rev-vdW-DF2's tests of this slab with Cl, CO and an adatom, a finer k-mesh than the energies' moved an energy of adsorption by up to 0.01 eV (0.5%), a wider cell (where the site was the same) by 0.01 eV (0.6%), and more held layers by 0.07 eV (3.3%), where the percentages are of those energies' mean size.", "method": "Plane-wave PAW DFT. rev-vdW-DF2 made the structures and vibrations, from starts that learned potentials proposed, and r²SCAN+rVV10, optB88-vdW and RPBE are single points on those structures. optB88-vdW is close kin to rev-vdW-DF2, so their agreement shows little, and RPBE has no dispersion, so it binds large fragments too weakly. A star marks what is adsorbed. Each fragment is alone in its cell on a clean face, where a film that grows is crowded and rough. Energies are electronic, with no zero-point energy unless they say so. The slab is Ru64, with its lowest 32 atoms held, in a cell of 1.02 nm² by 22.5 Å, with a dipole correction. Its k-mesh is 2×2 shifted for structures and 3×3 shifted for energies, which are extrapolated from a Gaussian smearing of 0.2 eV. Each energy had a search for lower electronic states. rev-vdW-DF2's also tested for a magnet, and the other methods have spin only where it found one. Free molecules and solids were relaxed in rev-vdW-DF2 too, in cells and meshes of their own, and each method has one cutoff for them and the slab. Atoms count as bonded within 1.22 times the sum of their covalent radii plus 0.1 Å, and hollows of different stacking aren't told apart. Wavenumbers are with the slab held still, so by the reduced mass the stretch of a bond to one of its atoms is too low, by up to about half where that atom is much the lighter.", "search": "The learned potential PET-MAD relaxed 112 starts, which were made by docking it at random sites. It then tried 64 changes to the lowest. Another learned potential relaxed 144 more starts. DFT relaxed 6 of the proposed structures.", "known_errors": ["Against 9 binding energies of H, O and small molecules on Ru, Rh and Ir, derived from measurements, the mean absolute error was 0.33 eV (29% of the mean size) in rev-vdW-DF2, 0.49 (43%) in r²SCAN+rVV10, 0.33 (29%) in optB88-vdW and 0.29 (25%) in RPBE. In rev-vdW-DF2, all of them were too strong. RPBE's error is mostly that of NH₃ and two alkanes, which it binds too weakly or not at all. In rev-vdW-DF2, 7 differences between them of over 0.2 eV (0.61 on average) were 25% off, and 100% had the right sign. So rev-vdW-DF2 missed our pass mark (0.2 eV and 25%, with differences under 50% off and 85% right in sign). Trends between faces are barely tested. No measured case had a halogen, a precursor or a large ligand, or was on Mo or a compound.", "A random 75 early fragments were searched again, about three times as hard and from another seed. In rev-vdW-DF2 that found a state over 0.1 eV lower (3% of a mean formation energy) in 6 of them, by at most 0.8 eV. The larger ones among them had had about 50 to 65 starts on PET-MAD, where later ones have 112."], "first_starts_that_became_something_else_on_PET-MAD": {"SiCl2* + H*": 60, "SiCl* + Cl* + H*": 17, "SiHCl* + Cl*": 10, "2 Cl* + H* + Si*": 7, "others": 5}, "formation_energy_eV": {"reaction": "2 HCl(g) + SiH4(g) → SiHCl2* + 2.5 H2(g)", "rev-vdW-DF2": -4.02, "r²SCAN+rVV10": -4.42, "optB88-vdW": -3.93, "RPBE": -2.92, "range": "1.50 eV, 39% of their mean size (0.49 eV without RPBE)", "signs": "agree"}, "in_rev-vdW-DF2": {"bonded": "Cl to 1 Ru; Si to 3 Ru; H to 1 Ru", "bonds_to_the_slab_Å": {"Cl1–Ru(s)": [2.52], "Si2–Ru(s)": [2.33, 2.37, 2.89], "H3–Ru(s)": [1.68]}, "own_bonds_Å": {"Cl1–Si2": 2.21, "Si2–H3": 1.9, "Si2–Cl4": 2.07}, "bader_charge_e": 0.01, "bader_charges_e": {"Cl1": -0.63, "Si2": 1.6, "H3": -0.24, "Cl4": -0.72}, "work_function_eV": {"clean": 5.3, "with_it": 5.34}, "d_band_centre_of_the_bonded_atoms_when_clean_eV": -1.46, "largest_move_of_a_slab_atom_Å": 0.11, "wavenumbers_cm-1": "53 62 80 120 175 209 257 351 405 437 552 1767", "poses_and_their_eV_above_it_on_the_structures_mesh": [["Cl to 1 Ru; Si to 3 Ru; H to 1 Ru", 0.0], ["Cl to 1 Ru (×2); Si to 1 Ru", 0.48], ["Cl to 1 Ru (×2); Si to 3 Ru", 0.49]], "structure_Å": "Cl1 0.00 0.00 2.57; Si2 1.78 1.14 1.92; H3 2.85 -0.42 1.71; Cl4 2.65 1.63 3.73; Ru(s) -0.10 -0.02 0.05; Ru(s) 2.70 -0.04 0.08; Ru(s) 1.29 2.41 0.03"}, "run_times": ["a search for a fragment's poses with the learned potential PET-MAD (68 atoms): 449 s on 16 vCPUs (AMD EPYC).", "relaxations with a learned potential, and not DFT (68 atoms): 14 s on one shared H100.", "rev-vdW-DF2 relaxation of a slab, 7 runs (64 to 68 atoms): 29 to 234 s each on 16 vCPUs (AMD EPYC, Intel Xeon).", "rev-vdW-DF2 single point on a slab, with a search for lower electronic states, 3 runs (64 to 68 atoms): 16 to 556 s each on 16 vCPUs (AMD EPYC, Intel Xeon).", "r²SCAN+rVV10 single point on a slab, with a search for lower electronic states, 2 runs (64 to 68 atoms): 130 to 187 s each on 16 vCPUs (AMD EPYC, Intel Xeon).", "optB88-vdW single point on a slab, with a search for lower electronic states, 2 runs (64 to 68 atoms): 32 to 56 s each on 16 vCPUs (AMD EPYC).", "RPBE single point on a slab, with a search for lower electronic states, 2 runs (64 to 68 atoms): 24 to 32 s each on 16 vCPUs (AMD EPYC).", "rev-vdW-DF2 force constants of an adsorbate by finite differences in the DFT code (68 atoms): 231 s on 16 vCPUs (AMD EPYC)."]}